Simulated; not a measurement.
{"formula": "Mn3Pd12Te", "space_group": "P4/mmm", "property": "Bader charges", "method": {"name": "r²SCAN, with Bader's analysis of the density", "program": "our DFT code", "known_error": "In our tests on over 100 crystals, our DFT code's and VASP's mean charges of an element differed by 0.01 e in the median, and by about 0.3 e at most, in perchlorates, where our DFT code's match a calculation with all the electrons."}, "notes": ["Sites are numbered by element in the order of the structure's list, and are given only where an element's atoms differ by 0.05 e or more.", "A Bader charge is not an oxidation state: in a salt it's usually smaller, and in an alloy it also counts how the atoms share the space.", "Our own script averages the atoms' charges, and gives any maximum of the density on a bond between two like atoms of a non-metal or metalloid to those atoms.", "Electrons between the atoms, as in an electride, count as an atom's unless the density has a maximum there.", "The values leave out spin–orbit coupling.", "The remaining notes are on the crystal's structure and ground state.", "r²SCAN can give a metal moments that are too large, or that the real one lacks, and can choose the wrong order."], "caution": "The crystal's structure or ground state is in some doubt; see the notes after the results.", "structure": {"cell": {"a": 3.939, "c": 15.778}, "sites": [["Mn", "1a", 0, 0, 0], ["Mn", "2g", 0, 0, 0.2428], ["Pd", "1c", 0.5, 0.5, 0], ["Pd", "1d", 0.5, 0.5, 0.5], ["Pd", "2h", 0.5, 0.5, 0.2446], ["Pd", "4i", 0, 0.5, 0.1218], ["Pd", "4i", 0, 0.5, 0.3672], ["Te", "1b", 0, 0, 0.5]], "relaxed_in": "r²SCAN", "starting_structure": "a calculated one from the Alexandria database"}, "values": {"mean_charges_e": {"Mn": 0.97, "Pd": -0.27, "Te": 0.36}, "charges_of_unlike_sites_e": {"Pd1": -0.3, "Pd2": -0.14, "Pd3": -0.31, "Pd4": -0.33, "Pd5": -0.22}, "mean_basin_volumes_Å3": {"Mn": 10.9, "Pd": 16.1, "Te": 18.6}}, "ground_state": {"method": "r²SCAN", "program": "our DFT code", "energy_above_hull_meV_per_atom": 30, "magnetic_order": "ferromagnetic", "kind_of_order_is_decided_in_this_method": false}, "notes_on_the_results": {"notes": ["The remaining notes are on the crystal's structure and ground state.", "The magnetic order is undecided, since the lowest states are too close to rank with confidence."]}, "run_times": {"this_property": ["Our DFT code, r²SCAN single point with Bader charges (16 atoms, 1,152 k-points, spin-polarised): 2.1 min on 16 vCPUs (AMD EPYC)."]}}